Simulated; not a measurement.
{"material": "amorphous Hf₆₄Al₂₅Y₁₁ oxide", "family": "amorphous high-κ oxides", "design": {"base": "Hf", "second": "Y", "second_percent": 11, "third": "Al", "third_percent": 25, "fourth": null, "fourth_percent": 0, "nitrogen": 0}, "nominal_atomic_percent": {"Al": 8.87, "Hf": 22.7, "O": 64.54, "Y": 3.9}, "method": "One cell of this glass, which learned potentials quenched from the melt and DFT then relaxed. One cell's values scatter about the glass's. Springs kept the hot anions from pairing. So fast a quench leaves more disorder than a real glass has, and the composition may really crystallise or unmix. VASP then calculated the cells in r²SCAN+rVV10 at one k-point, without spin. A cell counts as relaxed if no force is over 0.15 eV/Å. A learned potential proposes how the ions follow a strain or a field, and directions in which it slides are pinned. That can leave one cell's modulus a fifth too high. The moduli are Voigt's averages, an upper bound. Neighbours are counted within 1.32 times the cation's usual distance to its three nearest anions, and their means are over the cations. The mean bond length averages each kind of bond's median. The formation energy is from the elements' crystals and molecules, whose runs had their own cutoff and k-meshes, with no correction. The electrons' responses are plain r²SCAN's. The spectrum is of independent electrons on a finer mesh, with the empty bands raised by HSE06's shift. Tauc's line is fitted where α is 30,000 to 200,000 per cm, and no gap is given where it ends well below the cells' lowest transitions. The index is at 633 nm, from ε∞ in a finite field, with that spectrum's dispersion.", "check_against_measurements": {"summary": "Against measurements on dense films and bulk glasses of oxides and oxynitrides, this method's mean error, and its root-mean-square error in a change, were: density 1% low and 5% (45 cases); Young's modulus 18% low and 21% (29 cases); index 1% high and 3% (34 cases); dielectric constant κ 3% low and 37% (76 cases); Tauc gap 13% low and 23% (31 cases, and 1 with no value). Over amorphous materials of all sorts, they were 1% high and 2% for 50 bond lengths, and 1% high and 13% for 53 coordination numbers. No formation energy or thermal conductivity was compared.", "properties": {"density": {"bar": "met", "least_change_taken_as_resolved": "12%"}, "Young's modulus": {"bar": "missed, with an error in a change of 21% (23% among films), against a bar of 11% and 64% for predicting no change", "least_change_taken_as_resolved": "26%"}, "refractive index": {"bar": "missed, with an error in a change of 4.1% among films, against a bar of 3.5% and 19% for predicting no change", "least_change_taken_as_resolved": "7%"}, "dielectric constant κ": {"bar": "missed, with an error in a change of 37% (45% among films), against a bar of 15% and 90% for predicting no change", "least_change_taken_as_resolved": "57%"}, "Tauc gap": {"bar": "missed, with an error in a change of 23%, against a bar of 9% and 39% for predicting no change", "least_change_taken_as_resolved": "26%"}, "mean bond length": {"bar": "missed, with an error in a change of 2.7% among films, against a bar of 2% and 22% for predicting no change", "least_change_taken_as_resolved": "4%"}, "mean coordination number": {"bar": "missed, with an error in a change of 13% (15% among films), against a bar of 10% and 69% for predicting no change", "least_change_taken_as_resolved": "17%"}}}, "atoms_in_the_cell": {"Al": 10, "Hf": 23, "O": 67, "Y": 4}, "density_g_per_cm3": 7.705, "youngs_modulus_gpa": 144.953, "mean_coordination": 6.054, "mean_bond_length_angstrom": 2.072, "formation_energy_ev_per_atom": -3.612, "static_dielectric_constant": 16.667, "refractive_index": 1.996, "tauc_gap_ev": 5.586, "bulk_modulus_gpa": 108.113, "shear_modulus_gpa": 56.776, "electronic_dielectric_constant": 3.879, "hse06_gap_between_levels_at_gamma_ev": 5.382, "failures": [], "structure_from_the_learned_potential": {"cubic_cell_side_angstrom": 10.784, "positions_angstrom": {"Al": [[5.023, 9.427, 6.064], [9.871, 2.916, 5.101], [6.202, 5.93, 9.007], [3.487, 6.225, 10.176], [1.459, 6.802, 1.718], [6.867, 9.331, 1.186], [5.113, 3.41, 3.19], [7.254, 2.611, 9.186], [7.455, 7.608, 6.495], [5.627, 4.27, 0.554]], "Hf": [[5.023, 9.044, 9.643], [8.764, 8.198, 9.057], [5.234, 1.099, 0.865], [2.08, 8.322, 4.941], [9.822, 1.004, 9.636], [8.661, 6.22, 1.006], [0.124, 0.339, 3.89], [8.634, 0.3, 6.706], [1.41, 9.618, 8.525], [8.201, 8.475, 3.756], [10.217, 9.74, 1.123], [1.909, 1.862, 10.601], [2.444, 4.997, 4.696], [9.701, 5.906, 5.368], [4.455, 1.01, 7.834], [3.696, 4.076, 8.145], [6.809, 3.819, 6.463], [2.846, 1.665, 2.861], [1.266, 6.579, 7.533], [7.299, 5.151, 3.655], [0.109, 4.152, 2.468], [6.408, 0.661, 4.289], [2.617, 9.36, 1.096]], "O": [[6.796, 6.987, 3.054], [6.555, 9.526, 3.023], [7.096, 0.309, 1.073], [6.621, 2.279, 3.08], [1.443, 2.849, 1.563], [6.368, 2.704, 0.025], [1.028, 10.769, 10.268], [6.918, 8.711, 10.263], [5.805, 4.753, 2.248], [0.519, 2.466, 9.28], [3.413, 2.547, 6.868], [1.682, 5.44, 2.839], [10.087, 1.183, 5.55], [4.385, 4.704, 10.178], [7.488, 5.903, 5.763], [5.255, 0.415, 5.918], [0.788, 8.312, 0.912], [3.191, 0.622, 0.899], [0.942, 6.646, 5.368], [1.333, 10.678, 2.286], [10.367, 3.23, 6.857], [3.324, 2.416, 9.4], [3.0, 6.942, 0.855], [8.567, 4.067, 4.977], [4.836, 9.231, 1.075], [1.719, 1.501, 4.497], [3.587, 6.548, 4.593], [2.234, 5.645, 9.082], [10.18, 5.884, 7.338], [7.281, 7.025, 8.157], [9.947, 0.952, 0.916], [2.362, 4.905, 6.743], [5.814, 4.136, 4.719], [4.882, 9.595, 7.762], [4.81, 7.058, 9.36], [0.757, 9.72, 5.106], [7.987, 10.326, 4.906], [8.618, 4.386, 2.037], [6.211, 8.302, 5.463], [10.555, 0.139, 7.857], [5.386, 5.034, 7.617], [9.003, 7.834, 5.52], [3.435, 3.411, 3.863], [4.59, 0.71, 3.102], [7.807, 4.079, 8.236], [7.423, 1.876, 5.858], [5.801, 2.553, 8.02], [8.475, 8.292, 1.461], [9.943, 2.317, 3.277], [8.847, 2.782, 10.209], [4.358, 2.82, 1.589], [0.289, 4.254, 4.524], [5.085, 0.378, 9.751], [10.711, 5.753, 1.192], [9.318, 9.81, 10.112], [0.079, 8.086, 8.532], [2.393, 8.207, 2.861], [2.913, 9.03, 9.863], [9.229, 6.416, 9.95], [2.539, 0.25, 7.704], [6.862, 5.488, 10.679], [8.13, 9.235, 7.422], [8.093, 1.14, 8.497], [3.837, 9.232, 4.833], [2.263, 8.258, 7.077], [9.186, 6.409, 3.417], [9.645, 9.759, 3.037]], "Y": [[4.808, 7.907, 3.333], [8.294, 2.199, 1.564], [9.885, 4.251, 8.762], [1.256, 1.76, 6.776]]}}, "structure_relaxed_by_dft": {"cubic_cell_side_angstrom": 10.774, "positions_angstrom": {"Al": [[5.031, 9.409, 6.052], [9.843, 2.907, 5.108], [6.223, 5.902, 8.986], [3.487, 6.213, 10.17], [1.451, 6.791, 1.704], [6.865, 9.319, 1.184], [5.1, 3.407, 3.195], [7.24, 2.613, 9.178], [7.457, 7.611, 6.485], [5.595, 4.251, 0.566]], "Hf": [[5.021, 9.018, 9.633], [8.767, 8.19, 9.039], [5.232, 1.095, 0.856], [2.087, 8.32, 4.938], [9.813, 1.008, 9.624], [8.631, 6.221, 1.021], [0.124, 0.348, 3.881], [8.632, 0.304, 6.7], [1.416, 9.611, 8.508], [8.199, 8.476, 3.758], [10.207, 9.726, 1.114], [1.908, 1.857, 10.596], [2.434, 4.992, 4.696], [9.694, 5.901, 5.363], [4.458, 0.999, 7.829], [3.684, 4.072, 8.148], [6.808, 3.819, 6.457], [2.838, 1.667, 2.853], [1.262, 6.574, 7.516], [7.287, 5.143, 3.657], [0.099, 4.149, 2.477], [6.404, 0.656, 4.276], [2.62, 9.356, 1.094]], "O": [[6.813, 6.979, 3.006], [6.551, 9.525, 3.016], [7.094, 0.306, 1.072], [6.617, 2.29, 3.08], [1.446, 2.851, 1.569], [6.356, 2.698, 0.02], [1.027, 10.761, 10.257], [6.919, 8.692, 10.256], [5.785, 4.754, 2.256], [0.518, 2.481, 9.288], [3.427, 2.549, 6.862], [1.648, 5.452, 2.856], [10.088, 1.182, 5.546], [4.353, 4.673, 10.172], [7.471, 5.908, 5.742], [5.273, 0.408, 5.919], [0.791, 8.302, 0.904], [3.192, 0.623, 0.899], [0.945, 6.637, 5.366], [1.335, 10.675, 2.277], [10.311, 3.218, 6.873], [3.328, 2.384, 9.385], [3.008, 6.931, 0.863], [8.55, 4.069, 4.98], [4.831, 9.227, 1.075], [1.719, 1.512, 4.493], [3.582, 6.545, 4.593], [2.227, 5.648, 9.072], [10.16, 5.884, 7.335], [7.286, 7.012, 8.139], [9.942, 0.95, 0.913], [2.338, 4.883, 6.74], [5.8, 4.121, 4.726], [4.88, 9.562, 7.749], [4.823, 7.028, 9.361], [0.757, 9.715, 5.099], [7.996, 10.325, 4.894], [8.612, 4.386, 2.051], [6.23, 8.306, 5.426], [10.552, 0.14, 7.848], [5.371, 5.028, 7.607], [9.003, 7.826, 5.522], [3.423, 3.417, 3.852], [4.595, 0.725, 3.099], [7.772, 4.11, 8.254], [7.432, 1.878, 5.844], [5.805, 2.541, 8.015], [8.475, 8.296, 1.462], [9.922, 2.314, 3.279], [8.829, 2.781, 10.202], [4.36, 2.821, 1.582], [0.288, 4.232, 4.539], [5.085, 0.362, 9.739], [10.695, 5.738, 1.177], [9.306, 9.804, 10.096], [0.085, 8.082, 8.522], [2.379, 8.208, 2.86], [2.914, 9.021, 9.853], [9.206, 6.415, 9.951], [2.544, 0.246, 7.673], [6.838, 5.471, 10.678], [8.118, 9.227, 7.409], [8.079, 1.142, 8.489], [3.847, 9.229, 4.817], [2.269, 8.249, 7.068], [9.192, 6.407, 3.407], [9.645, 9.748, 3.037]], "Y": [[4.802, 7.885, 3.308], [8.288, 2.198, 1.563], [9.865, 4.268, 8.777], [1.258, 1.782, 6.774]]}}, "run_times": ["melt and quench on the learned potential PET-MAD-S 1.6 (with VASP's single points, to correct its pressure), 6 runs (96 to 104 atoms): 8,055 to 9,783 s each on 4 vCPUs (AMD EPYC).", "r²SCAN+rVV10 relaxation in VASP, 6 runs (96 to 104 atoms): 339 to 1,042 s each on 16 vCPUs (AMD EPYC).", "r²SCAN response to a field in VASP, 4 runs (96 to 104 atoms): 1,541 to 1,902 s each on 16 vCPUs (AMD EPYC).", "r²SCAN+rVV10 force constants in VASP, 4 runs (96 to 104 atoms): 628 to 713 s each on 16 vCPUs (AMD EPYC).", "r²SCAN+rVV10 elastic constants in VASP, 6 runs (96 to 104 atoms): 785 to 1,070 s each on 16 vCPUs (AMD EPYC, Intel Xeon).", "HSE06 levels in VASP, 4 runs (96 to 104 atoms): 148 to 355 s each on 16 vCPUs (AMD EPYC, Intel Xeon).", "r²SCAN optical spectrum in VASP, 4 runs (96 to 104 atoms): 600 to 978 s each on 16 vCPUs (AMD EPYC)."]}